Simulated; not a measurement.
{"formula": "C15H17FeI2N2O3", "space_group": "P-1", "property": "orbital make-up of the electronic states", "method": {"name": "r²SCAN+rVV10, with Löwdin's projections of the states", "program": "our DFT code", "known_error": "In our tests on 61 crystals, our DFT code and VASP agreed within 0.05 eV on a centre and 1 point on a share nine times in ten, but another choice of orbitals often changes a share by 10 to 60% of itself, and typically moves a centre by 0.1 eV, or by 0.3 for an early metal's d and 0.7 for a metal's p."}, "notes": ["Our DFT code projects the states on free atoms' orbitals, made orthogonal by Löwdin's method, and our own script averages over energy, so counts and shares are approximate.", "A shell's centre is the mean energy of the middle 80% of its filled states, over all its element's atoms, and its marks are the means around their 10% and 90% points. Its count includes its share of the bonds, so a formally empty shell has one too.", "Energies are from the valence-band top, and states are counted down to −12 eV. A shell may have gaps between its marks, so its centre is a mean and needn't be a level. Weight in a distant band can pull a mark far out, and the centre too.", "The shares of the highest filled and the lowest empty state are means over any states that are degenerate with them. Those within 0.3 eV can differ, since a flatter band nearby can outweigh that state.", "The rest of the states lies in shells that aren't named, such as most elements' outer s, or in no orbital, as between the atoms. Most metals' empty p shells aren't projected on, so their neighbours' counts and shares take in part of that weight.", "These states are calculated without spin–orbit coupling, which would split I 5p.", "The remaining notes are on the crystal's structure and ground state.", "Without a U, the gap in r²SCAN+rVV10 of a compound with moments on an open d shell can be several times too narrow.", "r²SCAN+rVV10 can choose the wrong magnetic order, or give one to a crystal that really has none."], "caution": "Some of these results are doubtful; see the notes after them.", "structure": {"cell": {"a": 8.109, "b": 8.717, "c": 13.773, "alpha": 87.36, "beta": 85.82, "gamma": 63.4}, "sites": [["N", "2i", 0.0447, 0.2262, 0.4169], ["N", "2i", 0.0672, 0.431, 0.2671], ["H", "2i", 0.0121, 0.9883, 0.5954], ["H", "2i", 0.0601, 0.3326, 0.7997], ["H", "2i", 0.0668, 0.0482, 0.7469], ["H", "2i", 0.0784, 0.2111, 0.4883], ["H", "2i", 0.1256, 0.5698, 0.0421], ["H", "2i", 0.1901, 0.8022, 0.54], ["H", "2i", 0.1994, 0.6685, 0.3794], ["H", "2i", 0.2575, 0.0243, 0.3338], ["H", "2i", 0.3227, 0.1632, 0.3925], ["H", "2i", 0.364, 0.2631, 0.0303], ["H", "2i", 0.3574, 0.4551, 0.3487], ["H", "2i", 0.3603, 0.0035, 0.5828], ["H", "2i", 0.3784, 0.087, 0.6943], ["H", "2i", 0.3747, 0.5399, 0.4597], ["H", "2i", 0.4022, 0.0679, 0.1735], ["H", "2i", 0.399, 0.6452, 0.9419], ["H", "2i", 0.4346, 0.1673, 0.5829], ["Fe", "2i", 0.088, 0.4819, 0.5971], ["C", "2i", 0.0438, 0.536, 0.19], ["C", "2i", 0.0826, 0.8474, 0.5992], ["C", "2i", 0.1467, 0.4808, 0.1028], ["C", "2i", 0.1466, 0.9129, 0.7641], ["C", "2i", 0.1693, 0.7922, 0.6953], ["C", "2i", 0.1915, 0.2659, 0.2614], ["C", "2i", 0.2129, 0.1586, 0.3529], ["C", "2i", 0.2291, 0.8595, 0.8524], ["C", "2i", 0.2782, 0.3104, 0.0967], ["C", "2i", 0.2774, 0.614, 0.7128], ["C", "2i", 0.2772, 0.5385, 0.4094], ["C", "2i", 0.3001, 0.2013, 0.1765], ["C", "2i", 0.3382, 0.122, 0.6189], ["C", "2i", 0.335, 0.6866, 0.873], ["C", "2i", 0.3597, 0.5675, 0.803], ["O", "2i", 0.1538, 0.2446, 0.6155], ["O", "2i", 0.1579, 0.4773, 0.4569], ["O", "2i", 0.2971, 0.4999, 0.6487], ["I", "2i", 0.2106, 0.04, 0.9537], ["I", "2i", 0.4678, 0.6922, 0.1681]], "relaxed_in": "r²SCAN+rVV10", "starting_structure": "a measured one from the Crystallography Open Database"}, "values": {"filled_shells": {"N 2p": {"electrons_per_atom": 3.5, "centre_eV": -5.28, "lower_mark_eV": -9.2, "upper_mark_eV": -1.7}, "H 1s": {"electrons_per_atom": 0.7, "centre_eV": -6.06, "lower_mark_eV": -10.3, "upper_mark_eV": -2.4}, "Fe 3d": {"electrons_per_atom": 5.8, "centre_eV": -4.11, "lower_mark_eV": -6.6, "upper_mark_eV": -1.0}, "C 2p": {"electrons_per_atom": 2.7, "centre_eV": -5.58, "lower_mark_eV": -9.1, "upper_mark_eV": -2.0}, "O 2p": {"electrons_per_atom": 4.8, "centre_eV": -3.7, "lower_mark_eV": -7.3, "upper_mark_eV": -0.8}, "I 5p": {"electrons_per_atom": 4.9, "centre_eV": -2.34, "lower_mark_eV": -5.0, "upper_mark_eV": -1.1}}, "shares_within_0.3_eV_of_the_valence_band_top_percent": {"O 2p": 36, "C 2p": 25, "Fe 3d": 17, "I 5p": 9, "N 2p": 7, "H 1s": 4, "the rest": 3}, "shares_within_0.3_eV_of_the_conduction_band_bottom_percent": {"Fe 3d": 84, "O 2p": 7, "C 2p": 5, "N 2p": 1, "H 1s": 1, "the rest": 2}, "shares_of_the_highest_filled_state_percent": {"O 2p": 38, "C 2p": 20, "Fe 3d": 19, "N 2p": 10, "H 1s": 5, "I 5p": 5, "the rest": 3}, "shares_of_the_lowest_empty_state_percent": {"Fe 3d": 80, "C 2p": 10, "O 2p": 7, "N 2p": 1, "H 1s": 1, "the rest": 2}}, "ground_state": {"method": "r²SCAN+rVV10", "program": "our DFT code", "energy_above_hull_meV_per_atom": 259, "magnetic_order": "antiferromagnetic"}, "notes_on_the_results": {"notes": ["What a shell has below the lowest energy that is counted, as in the 2s bands of N, O and F, is left out, so its count can be short. That limit may run through a band here, so the marks and centres of H 1s may depend on it."]}, "run_times": {"this_property": ["Our DFT code, r²SCAN+rVV10 single point with density of states (80 atoms, 48 k-points, 224-point k-mesh for the density of states, spin-polarised): 41 min on 16 vCPUs (Intel Xeon)."]}}